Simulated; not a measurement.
{"formula": "LaGd2Mg3Ir3", "space_group": "Amm2", "property": "Mössbauer parameters", "of": {"nucleus": "155Gd"}, "method": {"name": "r²SCAN", "program": "dft", "known_error": "In our tests its isomer shifts missed 17 measured ones by 0.02 mm/s on average, of a range of 0.7."}, "notes": ["The parameters are for atoms at rest. Velocities are for the γ ray of 86.5 keV. The coupling is eQVzz, for the ground level's tabulated quadrupole moment Q of +1270 mb (Stone, IAEA, INDC(NDS)-0833, 2021).", "The isomer shift is against a source in SmPd₃, from the density at the nucleus by a straight line that is fitted to the measured shifts of 17 sites. Thirteen of those sites are in closely related silicides, and none is in an oxide. In our tests on three metals, Vzz was 0.4 to 1.6 times the measured one.", "Spin–orbit coupling is left out, which can move the gradients at and beside Gd and Ir. In our tests it moved some heavy elements' by next to nothing, and Bi's in Bi₂Se₃ by over half.", "The gradients are those of the magnetic state, whose order, uneven filling of the orbitals or slight distortion can give a site a gradient or an asymmetry that the structure's symmetry forbids.", "Where the asymmetry is near 1, the signs and Vzz's axis say little.", "The remaining notes are on the crystal's structure and ground state.", "r²SCAN can choose the wrong magnetic order in a metal."], "caution": "The crystal's structure or ground state is in some doubt; see the notes after the results.", "structure": {"cell": {"a": 4.13, "b": 12.644, "c": 7.339}, "sites": [["La", "2a", 0, 0, 0], ["Gd", "4d", 0, 0.2057, 0.3791], ["Mg", "2b", 0.5, 0, 0.346], ["Mg", "4e", 0.5, 0.1219, 0.7011], ["Ir", "2a", 0, 0, 0.5774], ["Ir", "4e", 0.5, 0.1698, 0.0821]], "relaxed_in": "r²SCAN", "starting_structure": "a calculated one from the Open Quantum Materials Database"}, "values": {"sites": {"Gd": {"isomer_shift_mm_per_s": 0.13, "quadrupole_coupling_mm_per_s": -2.18, "Vzz_1e21_V_per_m2": -4.96, "asymmetry": 0.84, "Vzz_axis": "along a"}}}, "ground_state": {"method": "r²SCAN", "program": "dft", "energy_above_hull_meV_per_atom": 7, "magnetic_order": "antiferromagnetic", "kind_of_order_is_decided_in_this_method": false}, "notes_on_the_results": {"notes": ["No hyperfine field is given, since in our tests at Eu and Gd its contact part was 3 to 8 times the whole measured field.", "The remaining notes are on the crystal's structure and ground state.", "The magnetic order is undecided, since the lowest states are too close to rank with confidence."]}, "run_times": {"this_property": ["r²SCAN single point with electric field gradients, 2 runs (18 atoms, spin-polarised): 46 s (240 k-points) and 68 s (504 k-points) on 16 vCPUs (AMD EPYC)."]}}